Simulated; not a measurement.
{"formula": "HfFeCoSi2", "space_group": "I-4m2", "property": "orbital make-up of the electronic states", "method": {"name": "r²SCAN, with Löwdin's projections of the states", "program": "our DFT code", "known_error": "In our tests on 61 crystals, our DFT code and VASP agreed within 0.05 eV on a centre and 1 point on a share nine times in ten, but another choice of orbitals often changes a share by 10 to 60% of itself, and typically moves a centre by 0.1 eV, or by 0.3 for an early metal's d and 0.7 for a metal's p."}, "notes": ["Our DFT code projects the states on free atoms' orbitals, made orthogonal by Löwdin's method, and our own script averages over energy, so counts and shares are approximate.", "A shell's centre is the mean energy of the middle 80% of its filled states, over all its element's atoms, and its marks are the means around their 10% and 90% points. Its count includes its share of the bonds, so a formally empty shell has one too.", "Energies are from the Fermi level, and states are counted down to −12 eV, or −17 for Hf 5d and Si 3p. A shell may have gaps between its marks, so its centre is a mean and needn't be a level. Weight in a distant band can pull a mark far out, and the centre too.", "Densities of states are of both spins, and are converged to about 5%, except beside narrow peaks and in dips. Those at the Fermi level are averaged over about 0.1 eV, so beside a steep edge they take in its tail.", "The rest of the states lies in shells that aren't named, such as most elements' outer s, or in no orbital, as between the atoms. Most metals' empty p shells aren't projected on, so their neighbours' counts and shares take in part of that weight.", "These states are calculated without spin–orbit coupling, which would split Hf 5d.", "The remaining notes are on the crystal's structure and ground state.", "r²SCAN puts the magnetic metals Cr, Fe and Co too low in energy beside many of their compounds, so one that has been made can seem unstable, most of all where that element is among its competing phases."], "values": {"filled_shells": {"Hf 5d": {"electrons_per_atom": 3.1, "centre_eV": -3.05, "lower_mark_eV": -7.8, "upper_mark_eV": -0.6}, "Fe 3d": {"electrons_per_atom": 7.1, "centre_eV": -1.82, "lower_mark_eV": -4.2, "upper_mark_eV": -0.6}, "Co 3d": {"electrons_per_atom": 8.0, "centre_eV": -2.18, "lower_mark_eV": -4.2, "upper_mark_eV": -0.8}, "Si 3p": {"electrons_per_atom": 3.0, "centre_eV": -4.19, "lower_mark_eV": -7.4, "upper_mark_eV": -2.0}}, "states_at_the_fermi_level_per_eV_per_atom": 0.47, "mean_states_per_eV_per_atom_in_ranges_from_the_fermi_level": {"−1.5 to 0 eV": 0.94, "−0.3 to 0 eV": 0.48, "0 to 0.3 eV": 0.36, "0 to 1.5 eV": 0.55}, "shares_at_the_fermi_level_percent": {"Fe 3d": 35, "Hf 5d": 26, "Co 3d": 22, "Si 3p": 9, "the rest": 8}, "states_at_the_fermi_level_per_eV_per_atom_of_its_element": {"Hf 5d": 0.61, "Fe 3d": 0.83, "Co 3d": 0.51, "Si 3p": 0.1}}, "structure": {"cell": {"a": 3.766, "c": 9.316}, "sites": [["Hf", "2a", 0, 0, 0], ["Fe", "2c", 0, 0.5, 0.25], ["Co", "2d", 0, 0.5, 0.75], ["Si", "4e", 0, 0, 0.374]], "relaxed_in": "r²SCAN", "starting_structure": "a calculated one from the Alexandria database"}, "ground_state": {"method": "r²SCAN", "program": "our DFT code", "energy_above_hull_meV_per_atom": 35, "magnetic_order": "none"}, "notes_on_the_results": {"notes": ["Within 1.5 eV of the Fermi level the density of states, per eV and atom and averaged over about 0.1 eV, is highest (1.78) at −0.85 eV. It stays above half of that from −1.23 to −0.63 eV. Within 1.5 eV of the Fermi level it is lowest (0.34) at +0.20 eV."]}, "run_times": {"this_property": ["Our DFT code, r²SCAN single point with density of states (5 atoms, 10×10×10 k-mesh, 19×19×19 k-mesh for the density of states): 68 s on 4 vCPUs (AMD EPYC)."]}}